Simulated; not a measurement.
{"formula": "BeCN2", "space_group": "I-4m2", "property": "point defect", "of": {"defect": "interstitial Li"}, "method": {"name": "HSE06 supercell at one k-point, with the atoms held where r²SCAN left them after a search in PBEsol, and corrected for its size", "program": "VASP 6.6.1, with our DFT code for the band gap and the permittivities, and pydefect 0.10.1 for the correction"}, "notes": ["Charges from +1 to −3 were calculated, in a supercell of 80 atoms whose images lie 9.5 Å apart. There, at one mean-value k-point, away from Γ, VASP relaxed eleven defect structures with PBEsol, and then, with r²SCAN, the best at each charge that the defect held. A relaxation stops, often at its first step in the second functional, once it is predicted to gain under 4 meV more in the first or 8 meV in the second, and that gain is counted. One that runs out of steps may have up to 50 meV left. The size correction (after Kumagai and Oba) uses a static permittivity of 4.4 to 10.4 by axis.", "Only its likeliest places were calculated, so a lower one may have been missed. Only the nearest neighbours are listed, so longer bonds may be left out.", "The remaining notes are on the crystal's structure and ground state.", "The gap in r²SCAN is typically 20 to 30% too narrow, by our tests."], "caution": "Some of these results are doubtful; see the notes after them.", "values": {"host_band_gap_eV": 5.01, "stable_charges": null, "transition_levels": null}, "structure": {"cell": {"a": 2.97, "c": 8.571}, "sites": [["Be", "2a", 0, 0, 0], ["C", "2c", 0, 0.5, 0.25], ["N", "4f", 0, 0.5, 0.1076]], "relaxed_in": "r²SCAN", "starting_structure": "a calculated one from the Alexandria database"}, "ground_state": {"method": "r²SCAN", "program": "our DFT code", "energy_above_hull_meV_per_atom": 57, "magnetic_order": "none"}, "notes_on_the_results": {"notes": ["VASP then ran HSE06 on five of the defect's structures and on the perfect cell, with the atoms held. Those are the states that were stable in r²SCAN or might become so, and the hybrid hasn't tested any other charge. The valence-band top is the perfect cell's highest level, moved by r²SCAN's step from its k-point to the true top, and the gap of 5.0 eV is HSE06's by our DFT code.", "The study in r²SCAN has these doubts. A charge more negative than 0 would be unusual for this defect, and isn't counted. By this method an electron also traps itself in the perfect crystal, by perhaps 0.74 eV, so no more than the rest of its depth binds it to the defect. Whether a charge more negative than 0 is stable isn't known, since that turns on an energy that this method can't give. The hybrid ran only on its structures, so a level beside a charge of −1 isn't settled here either.", "As the Fermi level rises through the gap, the defect's charge seems to go from +1 to −1, then −3. (+1/−1) isn't settled, and came out 3.40 eV above the valence-band top and 1.60 eV below the conduction-band bottom. It takes more than one electron at once (negative U), and there the charge 0 lies 0.51 eV higher. (−1/−3) isn't settled, and came out 4.14 eV above the valence-band top and 0.87 eV below the conduction-band bottom. It takes more than one electron at once (negative U), and there the charge −2 lies 0.64 eV higher.", "Counting from the valence-band top, the study from r²SCAN's energies, in the same gap, has (+1/0) at 3.09 eV; (0/−1) unsettled at 3.69 eV; (−1/−3) at 4.16 eV. That study's energy at a charge of 0 isn't plain r²SCAN's, whose self-interaction tends to spread a carrier. The trapped electron's energy is taken from its orbital, as calculated in the same structure without that carrier. Not all of that study's levels are settled.", "At a charge of +1, it has 4 N at 1.82 Å. At a charge of −1, it has 5 N at 2.02 to 2.09 Å, 2 Be at 2.03 Å and 4 C at 2.09 to 2.36 Å. At a charge of −3, it has 5 N at 1.79 to 2.12 Å and 2 Be at 2.08 Å, and 2 Be atoms have moved 0.7 to 0.8 Å away from it.", "With self-interaction taken out, the study in r²SCAN traps an electron 1.92 eV from the conduction-band bottom, at a charge of 0. Methods can differ by half an eV or more on such a carrier, even on one structure.", "At a charge of −1 or −3 the defect has more electrons than its kind usually holds. The extra electrons may be trapped on the host's atoms beside it, and no run shows whether they would be lower if trapped far away.", "HSE06 often makes so wide a gap too narrow, by a few tenths of an eV or, in the widest, by over 2 eV, so levels may lie further from one edge or both than is given, and one just inside the true gap may be missed.", "The remaining notes are on the crystal's structure and ground state.", "The crystal lies 57 meV per atom above another structure of this formula, one from our own calculations in space group Cmc2_1."], "on_the_method": {"known_error": "This sort of defect wasn't checked systematically, but donors' levels deeper than 0.1 eV were 0.3 eV from measured ones on average, and anion vacancies' 0.5 eV."}}, "run_times": {"this_property": ["Our DFT code, r²SCAN single point (4 atoms, 243 k-points): 4 s on 4 vCPUs (AMD EPYC).", "Our DFT code, HSE06 single point with band energies (4 atoms, 147 k-points, bands at 4 k-points): 41 s on 16 vCPUs (AMD EPYC).", "Our DFT code, r²SCAN single point with band energies (4 atoms, 512 k-points, bands at 4 k-points): 4 s on 4 vCPUs (AMD EPYC).", "Our DFT code, r²SCAN DFPT Γ-point phonons, permittivity and Born charges with their ground state (4 atoms, 243 k-points, further k-points of its own for the field's response): 11 s on 4 vCPUs (AMD EPYC).", "pydefect, finite-size charge corrections, 20 runs: 2 to 7 s each on 4 vCPUs, summing to 91 s.", "Its runs, timed or not, include those on the perfect crystal, and the semilocal search for the defect's structures."]}}